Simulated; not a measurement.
{"material": "amorphous Ge₃₇As₂₄Sb₈Te₃₁", "family": "selector and phase-change alloys", "design": {"base": "Ge", "second": "Sb", "second_percent": 8, "third": "Te", "third_percent": 31, "fourth": "As", "fourth_percent": 24}, "nominal_atomic_percent": {"As": 24.0, "Ge": 37.0, "Sb": 8.0, "Te": 31.0}, "method": "One cell of this glass, which learned potentials quenched from the melt and DFT then relaxed. One cell's values scatter about the glass's. The melts were cooled under a load, which was chosen to bring six trial glasses near their measured densities. So fast a quench leaves more disorder than a real glass has, and the composition may really crystallise or unmix. VASP then calculated the cells in r²SCAN+rVV10 at one k-point, without spin. A cell counts as relaxed if no force is over 0.15 eV/Å. A learned potential proposes how the ions follow a strain or a field, and directions in which it slides are pinned. That can leave one cell's modulus a fifth too high. The moduli are Voigt's averages, an upper bound. Neighbours are counted within 0.4 Å of the sum of their covalent radii but not across four-membered rings, and their means are over the atoms. The mean bond length averages each kind of bond's median. The formation energy is from the elements' crystals and molecules, whose runs had their own cutoff and k-meshes, with no correction. The electrons' responses are plain r²SCAN's. The spectrum is of independent electrons on a finer mesh, with the empty bands raised by HSE06's shift. Tauc's line is fitted where α is 100,000 to 400,000 per cm. The index is at 1550 nm, from that spectrum alone. The index leaves out the defects' absorption, below the Tauc gap or under 0.25 eV in r²SCAN. A nearly gapless cell's index can be a fifth from the others'.", "check_against_measurements": {"summary": "Against measurements on chalcogenide films and glasses, this method's mean error, and its root-mean-square error in a change, were: density 3% low and 4% (32 cases, and 1 with no value); Young's modulus 14% low and 20% (32 cases); index 7% high and 11% (18 cases); dielectric constant κ 4% high and 24% (8 cases, and 2 with no value); Tauc gap 22% low and 29% (27 cases). Over amorphous materials of all sorts, they were 1% high and 2% for 50 bond lengths, and 1% high and 13% for 53 coordination numbers. Between like materials the Tauc gap did no better than predicting no change. There were too few cases to judge dielectric constant κ. No formation energy or thermal conductivity was compared.", "properties": {"density": {"bar": "met", "least_change_taken_as_resolved": "10%"}, "Young's modulus": {"bar": "missed, with an error in a change of 20%, against a bar of 13% and 44% for predicting no change", "least_change_taken_as_resolved": "22%"}, "refractive index": {"bar": "missed, with an error in a change of 11%, against a bar of 3.5% and 22% for predicting no change", "least_change_taken_as_resolved": "13%"}, "mean bond length": {"bar": "missed, with an error in a change of 2.7% among films, against a bar of 2% and 22% for predicting no change", "least_change_taken_as_resolved": "4%"}, "mean coordination number": {"bar": "missed, with an error in a change of 13% (15% among films), against a bar of 10% and 69% for predicting no change", "least_change_taken_as_resolved": "17%"}}, "failed": {"Tauc gap, between like materials": "an error in a change of 29%, against a bar of 9% and 24% for predicting no change"}}, "atoms_in_the_cell": {"As": 24, "Ge": 37, "Sb": 8, "Te": 31}, "density_g_per_cm3": 5.291, "youngs_modulus_gpa": 32.405, "mean_coordination": 3.12, "mean_bond_length_angstrom": 2.599, "formation_energy_ev_per_atom": 0.075, "static_dielectric_constant": 20.191, "refractive_index": 4.433, "tauc_gap_ev": 0.668, "bulk_modulus_gpa": 24.46, "shear_modulus_gpa": 12.666, "electronic_dielectric_constant": 15.005, "hse06_gap_between_levels_at_gamma_ev": 0.895, "failures": [], "structure_from_the_learned_potential": {"cubic_cell_side_angstrom": 14.208, "positions_angstrom": {"As": [[12.592, 5.581, 13.69], [5.729, 10.834, 4.24], [13.46, 0.409, 2.11], [11.959, 0.231, 4.038], [8.644, 1.884, 11.365], [9.743, 9.283, 7.65], [1.753, 8.701, 3.091], [7.642, 12.371, 13.406], [6.829, 1.161, 12.755], [5.193, 1.068, 4.165], [14.102, 11.85, 5.074], [7.019, 9.306, 1.3], [11.245, 7.315, 7.594], [13.36, 5.936, 3.328], [0.814, 5.6, 0.025], [1.239, 11.915, 0.936], [4.739, 8.215, 10.326], [8.712, 9.428, 11.442], [12.56, 10.764, 6.611], [3.28, 13.893, 3.368], [5.567, 8.344, 4.586], [10.051, 5.841, 5.994], [11.05, 2.456, 4.451], [8.878, 9.554, 5.384]], "Ge": [[3.801, 12.122, 5.05], [1.738, 1.075, 8.735], [2.23, 4.894, 6.574], [4.717, 3.274, 3.107], [4.629, 9.819, 12.18], [4.589, 9.689, 8.36], [6.949, 10.021, 13.13], [0.172, 7.377, 1.622], [12.277, 3.32, 12.553], [3.799, 7.375, 3.14], [8.788, 1.536, 5.293], [2.79, 10.075, 1.365], [3.284, 8.535, 13.751], [1.007, 11.383, 12.779], [3.228, 11.846, 11.778], [14.057, 9.222, 12.547], [2.544, 7.049, 10.447], [10.159, 7.696, 4.426], [14.118, 4.933, 8.753], [5.797, 12.974, 0.717], [11.56, 5.289, 1.718], [1.38, 3.306, 9.887], [8.532, 4.699, 8.615], [3.808, 13.225, 9.623], [6.574, 11.177, 7.653], [6.64, 0.646, 2.174], [7.34, 3.728, 10.441], [1.618, 1.072, 4.573], [10.126, 6.308, 9.552], [7.937, 2.848, 1.702], [5.153, 10.83, 1.873], [6.525, 3.273, 13.916], [10.468, 3.023, 2.129], [10.742, 10.854, 11.886], [11.59, 12.384, 13.766], [1.457, 7.365, 12.626], [13.853, 14.197, 5.558]], "Sb": [[12.958, 11.249, 1.688], [8.986, 11.287, 1.229], [12.413, 8.785, 0.352], [12.985, 12.118, 8.997], [10.66, 11.507, 4.851], [7.431, 6.016, 6.639], [1.923, 10.408, 5.912], [7.99, 0.497, 9.129]], "Te": [[12.509, 9.41, 10.444], [5.124, 13.329, 6.927], [4.092, 2.984, 0.603], [0.734, 7.428, 8.608], [4.523, 1.28, 11.435], [0.712, 2.586, 2.636], [7.629, 8.052, 8.61], [2.23, 10.979, 8.702], [6.939, 4.581, 3.38], [13.329, 0.815, 7.969], [0.687, 2.757, 12.316], [9.551, 6.975, 1.979], [2.955, 2.185, 6.546], [3.555, 4.699, 10.019], [10.316, 12.525, 9.888], [11.943, 4.393, 10.022], [4.811, 6.851, 0.79], [13.585, 13.256, 12.11], [9.668, 13.489, 6.61], [12.714, 8.184, 4.529], [9.719, 2.53, 7.758], [11.583, 1.284, 0.501], [4.023, 7.751, 6.638], [3.61, 13.734, 13.646], [13.797, 4.339, 6.277], [6.448, 12.179, 10.154], [9.886, 7.166, 12.026], [2.799, 4.995, 3.841], [8.457, 13.288, 3.173], [5.705, 2.332, 8.903], [6.502, 5.295, 12.296]]}}, "structure_relaxed_by_dft": {"cubic_cell_side_angstrom": 14.35, "positions_angstrom": {"As": [[12.772, 5.751, 13.832], [5.706, 10.88, 4.271], [13.739, 0.424, 2.152], [12.119, 0.281, 3.991], [8.773, 1.958, 11.416], [9.935, 9.367, 7.705], [1.781, 8.778, 3.14], [7.679, 12.406, 13.552], [7.06, 1.163, 12.914], [5.208, 1.062, 4.225], [14.207, 11.994, 5.173], [7.052, 9.381, 1.312], [11.336, 7.3, 7.608], [13.459, 6.078, 3.339], [0.838, 5.732, 0.095], [1.242, 11.993, 0.919], [4.784, 8.251, 10.424], [8.774, 9.474, 11.557], [12.672, 10.883, 6.726], [3.286, 14.017, 3.434], [5.539, 8.402, 4.655], [10.065, 5.948, 5.962], [11.306, 2.552, 4.438], [8.973, 9.741, 5.482]], "Ge": [[3.842, 12.259, 5.118], [1.679, 1.037, 8.802], [2.216, 4.976, 6.65], [4.734, 3.266, 3.143], [4.699, 9.828, 12.317], [4.581, 9.781, 8.484], [7.006, 10.034, 13.256], [0.156, 7.55, 1.632], [12.464, 3.482, 12.737], [3.799, 7.396, 3.165], [9.038, 1.557, 5.229], [2.784, 10.135, 1.372], [3.337, 8.582, 13.926], [1.068, 11.438, 12.899], [3.32, 11.892, 11.934], [14.219, 9.291, 12.615], [2.597, 7.028, 10.59], [10.213, 7.865, 4.44], [14.182, 4.987, 8.856], [5.851, 13.05, 0.759], [11.67, 5.459, 1.706], [1.302, 3.291, 9.942], [8.464, 4.781, 8.654], [3.933, 13.362, 9.862], [6.577, 11.235, 7.713], [6.703, 0.59, 2.231], [7.346, 3.741, 10.525], [1.654, 1.088, 4.675], [10.129, 6.347, 9.59], [8.065, 2.801, 1.77], [5.154, 10.902, 1.891], [6.669, 3.279, 14.098], [10.646, 3.134, 2.138], [10.868, 10.871, 12.021], [11.687, 12.673, 13.74], [1.497, 7.434, 12.773], [13.97, 0.024, 5.612]], "Sb": [[13.018, 11.503, 1.556], [9.005, 11.326, 1.267], [12.573, 8.981, 0.334], [13.096, 12.284, 9.13], [10.83, 11.666, 4.943], [7.471, 6.217, 6.659], [1.92, 10.615, 6.042], [8.11, 0.539, 9.186]], "Te": [[12.649, 9.485, 10.513], [5.214, 13.459, 6.95], [4.219, 2.892, 0.603], [0.776, 7.465, 8.768], [4.695, 1.178, 11.695], [0.802, 2.608, 2.709], [7.771, 8.222, 8.684], [2.228, 11.089, 8.832], [7.02, 4.471, 3.505], [13.372, 0.878, 8.01], [0.696, 2.837, 12.434], [9.603, 7.089, 1.99], [2.931, 2.254, 6.651], [3.534, 4.648, 10.079], [10.405, 12.544, 9.972], [11.992, 4.407, 10.134], [4.76, 6.786, 0.817], [13.806, 13.37, 12.208], [9.877, 13.698, 6.648], [12.773, 8.322, 4.544], [9.737, 2.658, 7.746], [11.994, 1.534, 0.517], [3.957, 7.879, 6.696], [3.651, 13.802, 13.833], [13.907, 4.417, 6.33], [6.493, 12.294, 10.23], [9.991, 7.236, 12.09], [2.802, 5.024, 3.903], [8.494, 13.288, 3.216], [5.752, 2.271, 9.005], [6.525, 5.272, 12.428]]}}, "run_times": ["melt and quench on a learned NEP in LAMMPS, and an anneal on PET-MAD-S 1.6, 6 runs (100 atoms): 1,301 to 1,464 s each on 4 vCPUs (AMD EPYC).", "r²SCAN+rVV10 relaxation in VASP, 6 runs (100 atoms): 488 to 1,061 s each on 16 vCPUs (AMD EPYC, Intel Xeon).", "r²SCAN response to a field in VASP, 2 runs (100 atoms): 2,484 to 2,853 s each on 16 vCPUs (AMD EPYC, Intel Xeon).", "r²SCAN+rVV10 force constants in VASP, 2 runs (100 atoms): 497 to 1,108 s each on 16 vCPUs (AMD EPYC).", "r²SCAN+rVV10 elastic constants in VASP, 6 runs (100 atoms): 685 to 943 s each on 16 vCPUs (AMD EPYC, Intel Xeon).", "HSE06 levels in VASP, 4 runs (100 atoms): 167 to 310 s each on 16 vCPUs (AMD EPYC).", "r²SCAN optical spectrum in VASP, 4 runs (100 atoms): 441 to 813 s each on 16 vCPUs (AMD EPYC, Intel Xeon).", "r²SCAN response to a field in VASP, with no result, 2 runs: 86 to 7,059 s each on 16 vCPUs (AMD EPYC)."]}